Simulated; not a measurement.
{"subject": "A step of wet etching: the Si–H bond of SiF₃–H, attacked in water by ClO⁻, as an oxidant, with 3 further water molecules", "context": "The molecule can be a dissolved product of etching. The etchant is met in alkaline hypochlorite. Clusters and etchants are crossed systematically, so this needn't be a workable etch, and one step's rate isn't a film's etch rate.", "cluster_smiles": "F[Si:1](F)(F)[H:2]", "etchant_smiles": "[O-:3][Cl:4]", "numbered_atoms": "1 is the centre, 2 leaves it, and 3 or an atom like it attacks, and parts from 4. Protons on N, O, S and halogens are free to move, so the names are of the starting forms.", "total_charge": -1, "method": {"search": "A learned potential (OrbMol-v2), with a correction for the solvent that we fitted to DFT, searched at random for the complexes, intermediates and saddles, with protons passing directly or by way of the other molecules. It kept only paths on which the named etchant breaks the named bond, though a water may bind the centre too, and which leave the cluster's other bonds whole. So an attack by another of the molecules, on another bond or on a capping group may be faster. Most of that search ran on a quicker network that we taught to copy the potential, which then refined the lowest. All structures are closed shells, so no path by way of radicals, or of the solid's own electrons and holes, was searched.", "structures_and_vibrations": "B3LYP-D4 in PySCF, in a C-PCM continuum of water with SMD's radii (but at least 2 Å for metals), then converged the lowest candidates, followed each saddle downhill to both its ends by relaxations in short steps, and gave the vibrations, by differences of its forces. Its basis is def2-SVP on H to F, and def2-TZVP on heavier atoms without the main groups' f functions, with diffuse functions on N, chalcogens and halogens. Every structure, vibration and energy here is from DFT or beyond. ", "energies": "Final energies are single points by PySCF, in the def2-TZVPD basis with density fitting, in SMD's continuum of water at 25 °C, with SMD18's radii for Br and I and at least 2 Å for each metal. Elements past Kr have def2's scalar-relativistic core potentials, and there is no other relativity, no spin–orbit coupling and no counterpoise correction. The second continuum is C-PCM, with 1.2 times the van der Waals radii (1.32 Å for H, and at least 2.4 Å for metals) and no surface tensions. The values in a vacuum are on the same structures. There most ions with two or more negative charges don't bind their last electrons, which only the basis holds in. CCSD(T) is a composite estimate of its basis limit in a vacuum, with ωB97M-V's solvation energy added: Hartree–Fock in quadruple zeta, MP2's correlation extrapolated from triple and quadruple zeta (both by PySCF), and Psi4's DLPNO-CCSD(T) less its local MP2 in triple zeta, with its normal cut-offs, but for a tight one on pairs and looser ones on triples. The bases are jun-cc-pV(n+d)Z for H, B to F and Al to Cl, cc-pwCVnZ for the d block, and aug-cc-pwCVnZ less its highest diffuse shell for the heavier p block, with core potentials from Cu on. The d block's outer cores and the heavier p block's d shells are correlated, and other cores are frozen. On 14 small reactions of ours, the local approximation was 0.014 eV (0.6% of their mean size) from canonical CCSD(T) on average, and at most 0.04 eV (3%), and bound every complex a little too weakly.", "charges_and_bond_orders": "Charges, Wiberg's bond orders (both in intrinsic atomic orbitals) and frontier levels are ωB97M-V's in SMD. Atoms are numbered by their lines in that point's own structure, and angles are in degrees.", "free_energies": "A free energy adds to each method's energy the zero-point and thermal terms of a rigid rotor and harmonic oscillator, with Grimme's free-rotor entropy for soft modes, at 1 mol/L. Each state is the lowest arrangement that was found for it, with no symmetry number or entropy of conformers, so values are for one bond. Changes of conformer and of hydrogen bonds, the moves of protons away from an intermediate's centre or within the reactants' and products' complexes, and a metal's uptake of water are all taken to be fast.", "barriers_and_rates": "The barrier is the largest rise in free energy along the path, from the separate reactants, their complex, or any intermediate that is reached before that rise's top. B3LYP-D4, with estimated thermal terms, judges which minima off the path are so reached. But where such a minimum seemed deep enough to raise the barrier, and its way in lay within about 30 kJ/mol of that top, ωB97M-V at 25 °C settles it for all methods. Every method's barrier is along the path that is lowest by ωB97M-V, which needn't be its own lowest. Rates are Eyring's, with no tunnelling or recrossing. The continuum is that of pure water at 25 °C at every temperature, which is a rough stand-in for a hot or concentrated bath, and its own entropy is counted in the energy. Bringing molecules together costs a gas's entropy here, so a barrier from the separate reactants probably grows too fast with temperature, by roughly 15 kJ/mol in 100 K, and these rates give no reliable activation energy."}, "known_errors": "These calculations missed their check against measurements, in every method. On 31 measured rates of molecules in water, ωB97M-V's barriers are 13 kJ/mol (17%) off on average, which is over a hundredfold in rate. It orders 49 of 53 clearly different pairs of molecules' rates rightly, but its differences are about as far off as the measured ones are large. Against 19 etch rates of Si, Ge and their compounds, each taken as one site's barrier, it's 27 kJ/mol (30%) off, and orders only 16 of 21 clear pairs rightly, so it doesn't predict selectivities. Its 22 activation energies are 30 kJ/mol (51%) too low on average. No molecule tested an oxidation, fluoride's attack on Si, or any bond of Si or Ge but Si–O, and nothing tested HfO₂, ZrO₂, a low-k film or any III–V compound but AlN. For Si–Si and Si–H bonds, ωB97M-V's barriers are 4 kJ/mol (5%) off on average against five etch rates of silicon, in baths with no oxidant. The products' complex is the lowest oxidised form that was found, which may lie further steps beyond the last saddle. The search sought only the transfer of the oxidant's O, and not of its Cl, which may be much faster. In our own tests, three new searches in place of the one, with an earlier and less thorough way of following them up, moved 102 barriers by 4 kJ/mol (6%) on average, 13 of them by over 10, and by at most 26. Converging and vibrating the structures again in a triple-zeta basis on every atom moved 21 smaller cases' barriers by 1.2 kJ/mol (1.4%) on average, and by at most 4. The forces leave out the grid's response. Adding it, on a finer grid, moved 34 structures' free energies by 0.3 kJ/mol on average (0.4% of a typical barrier), and by at most 3.", "separate_reactants": {"about": "The zero of every level is the cluster alone at 1 mol/L, and the etchant together with its waters at 1 mol/L, each in the continuum.", "cluster": {"centre": "Si2", "centre's_charge": 1.9, "centre's_neighbours": [{"atoms": "Si2–H5", "group": "H, which leaves", "length_ang": 1.453, "bond_order": 0.87, "charge": -0.18}, {"atoms": "Si2–F1", "group": "F", "length_ang": 1.59, "bond_order": 0.66, "charge": -0.57, "hydrogen_bonds_accepted": 0, "angle_from_the_leaving_atom": 112}, {"atoms": "Si2–F3", "group": "F", "length_ang": 1.59, "bond_order": 0.66, "charge": -0.57, "hydrogen_bonds_accepted": 0, "angle_from_the_leaving_atom": 112}, {"atoms": "Si2–F4", "group": "F", "length_ang": 1.59, "bond_order": 0.66, "charge": -0.57, "hydrogen_bonds_accepted": 0, "angle_from_the_leaving_atom": 112}], "highest_filled_eV": -13.462, "lowest_empty_eV": 1.014}, "etchant_with_its_waters": {"molecules": "OCl⁻ + 3 H₂O", "highest_filled_eV": -9.177, "imaginary_modes_counted_as_real_per_cm": ["35i"]}}, "mechanism": "oxidation in several steps", "lowest_path_found": [{"point": "held point 1", "what": "No lower saddle was found for this part, in which Si2–O6 forms. In its place this is the structure relaxed with Si2–O6 held apart, from which DFT falls to the bonded side when it's let go.", "force_left_on_that_bond_eV_per_ang": 0.12, "free_energy_at_25_C_kJ_per_mol": {"ωB97M-V": 29.7, "PBE0-D3(BJ)": 31.9, "r²SCAN-D4": 28.3, "LC-ωPBE-D3(BJ)": 31.7, "CCSD(T)": 30.9, "ωB97M-V in C-PCM": 32.3}, "energy_without_thermal_terms_by_ωB97M-V_kJ_per_mol": -18.4, "centre": "Si2", "centre's_charge": 1.87, "centre's_neighbours": [{"atoms": "Si2–H5", "group": "H, which leaves", "length_ang": 1.45, "bond_order": 0.87, "charge": -0.18}, {"atoms": "Si2–F1", "group": "F", "length_ang": 1.59, "bond_order": 0.66, "charge": -0.57, "hydrogen_bonds_accepted": 0, "angle_from_the_leaving_atom": 113}, {"atoms": "Si2–F3", "group": "F", "length_ang": 1.59, "bond_order": 0.66, "charge": -0.57, "hydrogen_bonds_accepted": 0, "angle_from_the_leaving_atom": 113}, {"atoms": "Si2–F4", "group": "F", "length_ang": 1.595, "bond_order": 0.65, "charge": -0.57, "hydrogen_bonds_accepted": 0, "angle_from_the_leaving_atom": 111}, {"atoms": "Si2–O6", "group": "O(Cl)", "length_ang": 3.366, "bond_order": 0, "charge": -0.75, "hydrogen_bonds_accepted": 3, "angle_from_the_leaving_atom": 66}], "other_imaginary_modes_counted_as_real_per_cm": ["36i"]}, {"point": "intermediate 1", "what": "an adduct", "molecules": "SiHOClF₃⁻ + 3 H₂O", "free_energy_at_25_C_kJ_per_mol": {"ωB97M-V": -25.3, "PBE0-D3(BJ)": -21.1, "r²SCAN-D4": -26.5, "LC-ωPBE-D3(BJ)": -21.3, "CCSD(T)": -19.9, "ωB97M-V in C-PCM": -29.1}, "energy_without_thermal_terms_by_ωB97M-V_kJ_per_mol": -91.8, "centre": "Si2", "centre's_charge": 1.77, "centre's_neighbours": [{"atoms": "Si2–H5", "group": "H, which leaves", "length_ang": 1.478, "bond_order": 0.8, "charge": -0.24}, {"atoms": "Si2–F1", "group": "F", "length_ang": 1.684, "bond_order": 0.53, "charge": -0.65, "hydrogen_bonds_accepted": 0, "angle_from_the_leaving_atom": 91}, {"atoms": "Si2–F3", "group": "F", "length_ang": 1.633, "bond_order": 0.6, "charge": -0.6, "hydrogen_bonds_accepted": 0, "angle_from_the_leaving_atom": 124}, {"atoms": "Si2–F4", "group": "F", "length_ang": 1.634, "bond_order": 0.6, "charge": -0.6, "hydrogen_bonds_accepted": 0, "angle_from_the_leaving_atom": 124}, {"atoms": "Si2–O6", "group": "O(Cl)", "length_ang": 1.815, "bond_order": 0.5, "charge": -0.7, "hydrogen_bonds_accepted": 2, "angle_from_the_leaving_atom": 81}]}, {"point": "saddle 1", "what": "Between the two ends of its descents, Si2–O8 forms.", "unstable_mode_per_cm": "53i", "that_mode_mostly_changes": ["Si2–O8"], "free_energy_at_25_C_kJ_per_mol": {"ωB97M-V": -12.2, "PBE0-D3(BJ)": -5.6, "r²SCAN-D4": -14.3, "LC-ωPBE-D3(BJ)": -5.7, "CCSD(T)": -3.0, "ωB97M-V in C-PCM": -18.2}, "energy_without_thermal_terms_by_ωB97M-V_kJ_per_mol": -79.6, "centre": "Si2", "centre's_charge": 1.75, "centre's_neighbours": [{"atoms": "Si2–H5", "group": "H, which leaves", "length_ang": 1.48, "bond_order": 0.78, "charge": -0.25}, {"atoms": "Si2–F1", "group": "F", "length_ang": 1.644, "bond_order": 0.57, "charge": -0.62, "hydrogen_bonds_accepted": 0, "angle_from_the_leaving_atom": 110}, {"atoms": "Si2–F3", "group": "F", "length_ang": 1.687, "bond_order": 0.52, "charge": -0.65, "hydrogen_bonds_accepted": 0, "angle_from_the_leaving_atom": 91}, {"atoms": "Si2–F4", "group": "F", "length_ang": 1.646, "bond_order": 0.58, "charge": -0.61, "hydrogen_bonds_accepted": 0, "angle_from_the_leaving_atom": 147}, {"atoms": "Si2–O6", "group": "O(Cl)", "length_ang": 1.796, "bond_order": 0.52, "charge": -0.71, "hydrogen_bonds_accepted": 1, "angle_from_the_leaving_atom": 81}, {"atoms": "Si2–O8", "group": "OH₂", "length_ang": 2.813, "bond_order": 0.08, "charge": -0.8, "hydrogen_bonds_accepted": 0, "angle_from_the_leaving_atom": 73}]}, {"point": "intermediate 2", "what": "an adduct", "molecules": "SiH₃O₂ClF₃⁻ + 2 H₂O", "free_energy_at_25_C_kJ_per_mol": {"ωB97M-V": -14.3, "PBE0-D3(BJ)": -5.4, "r²SCAN-D4": -13.8, "LC-ωPBE-D3(BJ)": -11.3, "CCSD(T)": -1.9, "ωB97M-V in C-PCM": -18.9}, "energy_without_thermal_terms_by_ωB97M-V_kJ_per_mol": -92.1, "centre": "Si2", "centre's_charge": 1.71, "centre's_neighbours": [{"atoms": "Si2–H5", "group": "H, which leaves", "length_ang": 1.486, "bond_order": 0.78, "charge": -0.3}, {"atoms": "Si2–F1", "group": "F", "length_ang": 1.689, "bond_order": 0.52, "charge": -0.65, "hydrogen_bonds_accepted": 0, "angle_from_the_leaving_atom": 97}, {"atoms": "Si2–F3", "group": "F", "length_ang": 1.699, "bond_order": 0.5, "charge": -0.66, "hydrogen_bonds_accepted": 0, "angle_from_the_leaving_atom": 93}, {"atoms": "Si2–F4", "group": "F", "length_ang": 1.682, "bond_order": 0.51, "charge": -0.64, "hydrogen_bonds_accepted": 0, "angle_from_the_leaving_atom": 168}, {"atoms": "Si2–O6", "group": "O(Cl)", "length_ang": 1.855, "bond_order": 0.46, "charge": -0.72, "hydrogen_bonds_accepted": 1, "angle_from_the_leaving_atom": 92}, {"atoms": "Si2–O8", "group": "OH₂", "length_ang": 2.028, "bond_order": 0.33, "charge": -0.71, "hydrogen_bonds_accepted": 0, "angle_from_the_leaving_atom": 85}]}, {"point": "saddle 2", "what": "Between the two ends of its descents, H5–O6 forms, Si2–H5 breaks and O6–Cl7 breaks.", "unstable_mode_per_cm": "581i", "that_mode_mostly_changes": ["H5–O6"], "free_energy_at_25_C_kJ_per_mol": {"ωB97M-V": 38.0, "PBE0-D3(BJ)": 26.1, "r²SCAN-D4": -6.4, "LC-ωPBE-D3(BJ)": 62.0, "CCSD(T)": 43.7, "ωB97M-V in C-PCM": 32.1}, "energy_without_thermal_terms_by_ωB97M-V_kJ_per_mol": -27.7, "centre": "Si2", "centre's_charge": 1.81, "centre's_neighbours": [{"atoms": "Si2–H5", "group": "H, which leaves", "length_ang": 1.578, "bond_order": 0.5, "charge": -0.17}, {"atoms": "Si2–F1", "group": "F", "length_ang": 1.693, "bond_order": 0.52, "charge": -0.65, "hydrogen_bonds_accepted": 0, "angle_from_the_leaving_atom": 94}, {"atoms": "Si2–F3", "group": "F", "length_ang": 1.658, "bond_order": 0.55, "charge": -0.62, "hydrogen_bonds_accepted": 0, "angle_from_the_leaving_atom": 164}, {"atoms": "Si2–F4", "group": "F", "length_ang": 1.675, "bond_order": 0.52, "charge": -0.64, "hydrogen_bonds_accepted": 0, "angle_from_the_leaving_atom": 97}, {"atoms": "Si2–O6", "group": "O(Cl)", "length_ang": 1.732, "bond_order": 0.59, "charge": -0.67, "hydrogen_bonds_accepted": 0, "angle_from_the_leaving_atom": 62}, {"atoms": "Si2–O8", "group": "OH₂", "length_ang": 1.947, "bond_order": 0.37, "charge": -0.72, "hydrogen_bonds_accepted": 0, "angle_from_the_leaving_atom": 87}], "other_changing_bonds": [{"atoms": "H5–O6", "length_ang": 1.717, "bond_order": 0.23}, {"atoms": "O6–Cl7", "length_ang": 1.986, "bond_order": 0.68}]}, {"point": "the products' complex", "molecules": "SiH₃O₂F₃ + Cl⁻ + 2 H₂O", "free_energy_at_25_C_kJ_per_mol": {"ωB97M-V": -414.1, "PBE0-D3(BJ)": -412.1, "r²SCAN-D4": -420.7, "LC-ωPBE-D3(BJ)": -417.2, "CCSD(T)": -411.4, "ωB97M-V in C-PCM": -422.9}, "energy_without_thermal_terms_by_ωB97M-V_kJ_per_mol": -494.8, "centre": "Si2", "centre's_charge": 2.03, "centre's_neighbours": [{"atoms": "Si2–H5", "group": "H(O), which leaves", "length_ang": 2.238, "bond_order": 0, "charge": 0.41}, {"atoms": "Si2–F1", "group": "F", "length_ang": 1.636, "bond_order": 0.6, "charge": -0.6, "hydrogen_bonds_accepted": 0}, {"atoms": "Si2–F3", "group": "F", "length_ang": 1.679, "bond_order": 0.52, "charge": -0.65, "hydrogen_bonds_accepted": 0}, {"atoms": "Si2–F4", "group": "F", "length_ang": 1.692, "bond_order": 0.52, "charge": -0.65, "hydrogen_bonds_accepted": 0}, {"atoms": "Si2–O6", "group": "OH", "length_ang": 1.656, "bond_order": 0.73, "charge": -0.92, "hydrogen_bonds_accepted": 0}, {"atoms": "Si2–O8", "group": "OH₂", "length_ang": 1.72, "bond_order": 0.56, "charge": -0.74, "hydrogen_bonds_accepted": 0}]}], "barrier": {"at_25_C_kJ_per_mol": {"ωB97M-V": 67.5, "PBE0-D3(BJ)": 51.2, "r²SCAN-D4": 28.3, "LC-ωPBE-D3(BJ)": 90.9, "CCSD(T)": 64.8, "ωB97M-V in C-PCM": 67.4}, "range_over_the_methods_kJ_per_mol": 62.6, "that_range_as_percent_of_ωB97M-V's_barrier": 93, "by_ωB97M-V_it_runs": "from intermediate 3, a side well that is reached more easily than that top, to saddle 2", "its_parts_by_ωB97M-V_kJ_per_mol": {"energy_in_a_vacuum": 133.4, "the_continuum": -63.8, "zero_point_energy": -5.0, "thermal_enthalpy": -0.7, "minus_T_times_entropy": 3.5}, "the_same_rise_by_the_structures'_B3LYP-D4_kJ_per_mol": 44.8}, "rates": [{"celsius": 25, "barrier_by_ωB97M-V_kJ_per_mol": 67.5, "log10_of_the_rate_per_second_with_1_mol_per_L_of_etchant": {"ωB97M-V": 1.0, "PBE0-D3(BJ)": 3.8, "r²SCAN-D4": 7.8, "LC-ωPBE-D3(BJ)": -3.1, "CCSD(T)": 1.4, "ωB97M-V in C-PCM": 1.0}, "log10_of_the_dilute_rate_constant_from_the_separate_reactants_by_ωB97M-V_L_per_mol_s": 6.1}, {"celsius": 80, "barrier_by_ωB97M-V_kJ_per_mol": 67.7, "log10_of_the_rate_per_second_with_1_mol_per_L_of_etchant": {"ωB97M-V": 2.9, "PBE0-D3(BJ)": 5.3, "r²SCAN-D4": 7.4, "LC-ωPBE-D3(BJ)": -0.6, "CCSD(T)": 3.2, "ωB97M-V in C-PCM": 2.9}}], "no_reactants'_complex": "By ωB97M-V at 25 °C, the lowest that was found lies above both the separate reactants and a saddle or held point that leads on from it, so it's left out, and the path starts from the separate reactants.", "another_path": {"mechanism": "oxidation in several steps", "points": ["held point 1", "intermediate 1", {"point": "saddle 3", "what": "Between the two ends of its descents, H5–O6 forms, Si2–H5 breaks and O6–Cl7 breaks.", "unstable_mode_per_cm": "555i", "that_mode_mostly_changes": ["H5–O6"], "free_energy_at_25_C_kJ_per_mol": {"ωB97M-V": 38.4, "PBE0-D3(BJ)": 17.8, "r²SCAN-D4": -14.3, "LC-ωPBE-D3(BJ)": 63.7, "CCSD(T)": 31.0, "ωB97M-V in C-PCM": 35.4}, "energy_without_thermal_terms_by_ωB97M-V_kJ_per_mol": -24.2, "centre": "Si2", "centre's_charge": 1.89, "centre's_neighbours": [{"atoms": "Si2–H5", "group": "H, which leaves", "length_ang": 1.587, "bond_order": 0.48, "charge": -0.13}, {"atoms": "Si2–F1", "group": "F", "length_ang": 1.63, "bond_order": 0.58, "charge": -0.59, "hydrogen_bonds_accepted": 0, "angle_from_the_leaving_atom": 93}, {"atoms": "Si2–F3", "group": "F", "length_ang": 1.624, "bond_order": 0.6, "charge": -0.59, "hydrogen_bonds_accepted": 0, "angle_from_the_leaving_atom": 94}, {"atoms": "Si2–F4", "group": "F", "length_ang": 1.631, "bond_order": 0.59, "charge": -0.6, "hydrogen_bonds_accepted": 0, "angle_from_the_leaving_atom": 163}, {"atoms": "Si2–O6", "group": "O(Cl)", "length_ang": 1.671, "bond_order": 0.7, "charge": -0.66, "hydrogen_bonds_accepted": 1, "angle_from_the_leaving_atom": 63}], "other_changing_bonds": [{"atoms": "H5–O6", "length_ang": 1.699, "bond_order": 0.24}, {"atoms": "O6–Cl7", "length_ang": 2.003, "bond_order": 0.65}]}, "the products' complex"], "barrier_at_25_C_kJ_per_mol": {"ωB97M-V": 67.9, "PBE0-D3(BJ)": 42.9, "r²SCAN-D4": 28.3, "LC-ωPBE-D3(BJ)": 92.6, "CCSD(T)": 52.1, "ωB97M-V in C-PCM": 70.7}}, "other_minima": [{"point": "intermediate 3", "what": "an adduct", "molecules": "SiH₂OF₃⁻ + HOCl + 2 H₂O", "free_energy_at_25_C_kJ_per_mol": {"ωB97M-V": -29.5, "PBE0-D3(BJ)": -25.1, "r²SCAN-D4": -28.4, "LC-ωPBE-D3(BJ)": -28.9, "CCSD(T)": -21.1, "ωB97M-V in C-PCM": -35.3}, "energy_without_thermal_terms_by_ωB97M-V_kJ_per_mol": -97.4, "centre": "Si2", "centre's_charge": 1.77, "centre's_neighbours": [{"atoms": "Si2–H5", "group": "H, which leaves", "length_ang": 1.476, "bond_order": 0.82, "charge": -0.26}, {"atoms": "Si2–F1", "group": "F", "length_ang": 1.751, "bond_order": 0.46, "charge": -0.64, "hydrogen_bonds_accepted": 1, "angle_from_the_leaving_atom": 89}, {"atoms": "Si2–F3", "group": "F", "length_ang": 1.649, "bond_order": 0.58, "charge": -0.61, "hydrogen_bonds_accepted": 0, "angle_from_the_leaving_atom": 119}, {"atoms": "Si2–F4", "group": "F", "length_ang": 1.707, "bond_order": 0.49, "charge": -0.67, "hydrogen_bonds_accepted": 0, "angle_from_the_leaving_atom": 91}, {"atoms": "Si2–O10", "group": "OH", "length_ang": 1.67, "bond_order": 0.7, "charge": -0.88, "hydrogen_bonds_accepted": 1, "angle_from_the_leaving_atom": 124}]}], "ways_into_side_wells": [{"from": "intermediate 2", "to": "intermediate 3", "point": "saddle 4", "what": "Between the two ends of its descents, Si2–O6 breaks, H12 moves from O8 to O9, H13 moves from O9 to O10 and H14 moves from O10 to O6.", "unstable_mode_per_cm": "624i", "that_mode_mostly_changes": ["O9–H13", "O10–H13"], "free_energy_at_25_C_kJ_per_mol": {"ωB97M-V": 23.8, "PBE0-D3(BJ)": 24.9, "r²SCAN-D4": 10.1, "LC-ωPBE-D3(BJ)": 21.8, "CCSD(T)": 44.8, "ωB97M-V in C-PCM": 23.7}, "energy_without_thermal_terms_by_ωB97M-V_kJ_per_mol": -47.0, "centre": "Si2", "centre's_charge": 1.69, "centre's_neighbours": [{"atoms": "Si2–H5", "group": "H, which leaves", "length_ang": 1.496, "bond_order": 0.78, "charge": -0.31}, {"atoms": "Si2–F1", "group": "F", "length_ang": 1.735, "bond_order": 0.47, "charge": -0.68, "hydrogen_bonds_accepted": 0, "angle_from_the_leaving_atom": 91}, {"atoms": "Si2–F3", "group": "F", "length_ang": 1.715, "bond_order": 0.49, "charge": -0.67, "hydrogen_bonds_accepted": 0, "angle_from_the_leaving_atom": 94}, {"atoms": "Si2–F4", "group": "F", "length_ang": 1.724, "bond_order": 0.47, "charge": -0.68, "hydrogen_bonds_accepted": 0, "angle_from_the_leaving_atom": 92}, {"atoms": "Si2–O6", "group": "O(Cl)", "length_ang": 1.962, "bond_order": 0.38, "charge": -0.69, "hydrogen_bonds_accepted": 1, "angle_from_the_leaving_atom": 89}, {"atoms": "Si2–O8", "group": "OH", "length_ang": 1.767, "bond_order": 0.54, "charge": -0.86, "hydrogen_bonds_accepted": 1, "angle_from_the_leaving_atom": 173}], "other_changing_bonds": [{"atoms": "O6–H14", "length_ang": 1.486, "bond_order": 0.21}, {"atoms": "O8–H12", "length_ang": 1.491, "bond_order": 0.21}, {"atoms": "O9–H12", "length_ang": 1.04, "bond_order": 0.63}, {"atoms": "O9–H13", "length_ang": 1.245, "bond_order": 0.39}, {"atoms": "O10–H13", "length_ang": 1.176, "bond_order": 0.45}, {"atoms": "O10–H14", "length_ang": 1.043, "bond_order": 0.63}]}, {"from": "the reactants' complex", "to": "an adduct", "point": "held point 2", "what": "No lower saddle was found for this part, in which Si2–O8 forms. In its place this is the structure relaxed with Si2–O8 held apart, from which DFT falls to the bonded side when it's let go.", "force_left_on_that_bond_eV_per_ang": 0.04, "free_energy_at_25_C_kJ_per_mol": {"ωB97M-V": 40.9, "PBE0-D3(BJ)": 42.6, "r²SCAN-D4": 38.2, "LC-ωPBE-D3(BJ)": 46.0, "CCSD(T)": 45.5, "ωB97M-V in C-PCM": 41.7}, "energy_without_thermal_terms_by_ωB97M-V_kJ_per_mol": -22.6, "centre": "Si2", "centre's_charge": 1.85, "centre's_neighbours": [{"atoms": "Si2–H5", "group": "H, which leaves", "length_ang": 1.445, "bond_order": 0.87, "charge": -0.18}, {"atoms": "Si2–F1", "group": "F", "length_ang": 1.59, "bond_order": 0.66, "charge": -0.57, "hydrogen_bonds_accepted": 0, "angle_from_the_leaving_atom": 116}, {"atoms": "Si2–F3", "group": "F", "length_ang": 1.595, "bond_order": 0.65, "charge": -0.57, "hydrogen_bonds_accepted": 0, "angle_from_the_leaving_atom": 112}, {"atoms": "Si2–F4", "group": "F", "length_ang": 1.597, "bond_order": 0.65, "charge": -0.58, "hydrogen_bonds_accepted": 0, "angle_from_the_leaving_atom": 111}, {"atoms": "Si2–O8", "group": "OH₂", "length_ang": 3.369, "bond_order": 0.03, "charge": -0.86, "hydrogen_bonds_accepted": 0, "angle_from_the_leaving_atom": 61}]}, {"from": "an adduct", "to": "intermediate 3", "point": "saddle 5", "what": "Between the two ends of its descents, H11 moves from O8 to O10 and H16 moves from O10 to O6.", "unstable_mode_per_cm": "398i", "that_mode_mostly_changes": ["O10–H11", "O8–H11"], "free_energy_at_25_C_kJ_per_mol": {"ωB97M-V": 11.9, "PBE0-D3(BJ)": 4.5, "r²SCAN-D4": -3.5, "LC-ωPBE-D3(BJ)": 7.3, "CCSD(T)": 24.4, "ωB97M-V in C-PCM": 8.0}, "energy_without_thermal_terms_by_ωB97M-V_kJ_per_mol": -50.0, "centre": "Si2", "centre's_charge": 1.79, "centre's_neighbours": [{"atoms": "Si2–H5", "group": "H, which leaves", "length_ang": 1.474, "bond_order": 0.82, "charge": -0.26}, {"atoms": "Si2–F1", "group": "F", "length_ang": 1.706, "bond_order": 0.5, "charge": -0.66, "hydrogen_bonds_accepted": 0, "angle_from_the_leaving_atom": 91}, {"atoms": "Si2–F3", "group": "F", "length_ang": 1.644, "bond_order": 0.59, "charge": -0.61, "hydrogen_bonds_accepted": 0, "angle_from_the_leaving_atom": 119}, {"atoms": "Si2–F4", "group": "F", "length_ang": 1.703, "bond_order": 0.5, "charge": -0.66, "hydrogen_bonds_accepted": 0, "angle_from_the_leaving_atom": 91}, {"atoms": "Si2–O8", "group": "OH₂", "length_ang": 1.705, "bond_order": 0.61, "charge": -0.77, "hydrogen_bonds_accepted": 0, "angle_from_the_leaving_atom": 124}], "other_changing_bonds": [{"atoms": "O6–H16", "length_ang": 1.48, "bond_order": 0.23}, {"atoms": "O8–H11", "length_ang": 1.136, "bond_order": 0.48}, {"atoms": "O10–H11", "length_ang": 1.291, "bond_order": 0.35}, {"atoms": "O10–H16", "length_ang": 1.049, "bond_order": 0.62}], "other_imaginary_modes_counted_as_real_per_cm": ["14i"]}, {"from": "the reactants' complex", "to": "intermediate 3", "point": "held point 3", "what": "No lower saddle was found for this part, in which Si2–O8 forms and H16 moves from O8 to O6. In its place this is the structure relaxed with Si2–O8 held apart, from which DFT falls to the bonded side when it's let go.", "force_left_on_that_bond_eV_per_ang": 0.07, "free_energy_at_25_C_kJ_per_mol": {"ωB97M-V": 43.1, "PBE0-D3(BJ)": 43.6, "r²SCAN-D4": 40.0, "LC-ωPBE-D3(BJ)": 46.9, "CCSD(T)": 45.9, "ωB97M-V in C-PCM": 43.2}, "energy_without_thermal_terms_by_ωB97M-V_kJ_per_mol": -16.4, "centre": "Si2", "centre's_charge": 1.87, "centre's_neighbours": [{"atoms": "Si2–H5", "group": "H, which leaves", "length_ang": 1.449, "bond_order": 0.87, "charge": -0.18}, {"atoms": "Si2–F1", "group": "F", "length_ang": 1.588, "bond_order": 0.66, "charge": -0.57, "hydrogen_bonds_accepted": 0, "angle_from_the_leaving_atom": 114}, {"atoms": "Si2–F3", "group": "F", "length_ang": 1.594, "bond_order": 0.65, "charge": -0.57, "hydrogen_bonds_accepted": 0, "angle_from_the_leaving_atom": 111}, {"atoms": "Si2–F4", "group": "F", "length_ang": 1.592, "bond_order": 0.66, "charge": -0.57, "hydrogen_bonds_accepted": 0, "angle_from_the_leaving_atom": 113}, {"atoms": "Si2–O8", "group": "OH₂", "length_ang": 3.368, "bond_order": 0, "charge": -0.82, "hydrogen_bonds_accepted": 1, "angle_from_the_leaving_atom": 64}], "other_imaginary_modes_counted_as_real_per_cm": ["18i"]}], "net_reaction": {"about": "That bond's reaction with the neutral reagent, between separate molecules in the continuum with no explicit water, each at 1 mol/L but for water, which is pure. The path's own products may differ from these, as by taking up water. Against eight measured equilibria, ωB97M-V's net reactions are 28 kJ/mol (109%) too favourable for the four in which HF replaces a borate's OH, and 6 (47%) off on average for the rest.", "smiles": "F[SiH](F)F + OCl >> Cl + O[Si](F)(F)F", "free_energy_at_25_C_kJ_per_mol": {"ωB97M-V": -357.6, "PBE0-D3(BJ)": -353.9, "r²SCAN-D4": -360.6, "LC-ωPBE-D3(BJ)": -362.1, "CCSD(T)": -365.2, "ωB97M-V in C-PCM": -358.4}, "energy_without_thermal_terms_by_ωB97M-V_kJ_per_mol": -363.5}, "other_saddles_or_held_points": {"about": "These are the structures' own B3LYP-D4 energies, with no thermal terms, above the separate reactants. None is on the paths above.", "list": [{"between": ["the products' complex", "intermediate 3"], "is_a_saddle": true, "energy_kJ_per_mol": -27.6, "changing_bonds_ang": ["Si–H 1.60", "H–O 1.60", "O–Cl 1.96"]}]}, "starts_in_the_search": 8315, "series": ["Si–H, with F or SiH₃ on the centre, in which what changes is the number of SiH₃ groups on the centre", "Si–H, with F or GeH₃ on the centre, in which what changes is the number of GeH₃ groups on the centre", "Si–H, with H or F on the centre, in which what changes is the number of F groups on the centre", "Si–H, with OH or F on the centre, in which what changes is the number of F groups on the centre", "SiF₃–H with each etchant"], "structures_ang": {"the separate cluster": ["F 0.373 0.814 1.287", "Si -0.049 0.029 -0.030", "F 1.242 -0.058 -0.954", "F -0.407 -1.457 0.408", "H -1.159 0.673 -0.711"], "held point 1": ["F 1.040 -2.762 0.107", "Si -0.393 -2.607 -0.565", "F -0.236 -1.645 -1.821", "F -0.751 -4.042 -1.162", "H -1.412 -2.169 0.370", "O 0.093 0.487 0.669", "Cl 0.036 -0.026 2.290", "O 0.376 3.152 0.734", "O 2.511 0.106 -0.374", "O -2.354 0.618 -0.367", "H 0.270 2.160 0.702", "H 0.360 3.429 -0.193", "H 2.951 0.963 -0.284", "H 1.611 0.240 0.041", "H -2.658 1.521 -0.194", "H -1.445 0.574 0.048"], "intermediate 1": ["F 2.934 2.073 0.829", "Si 1.608 1.561 -0.073", "F 2.505 1.422 -1.431", "F 0.901 3.031 0.017", "H 1.349 0.450 0.867", "O 0.153 0.845 -0.888", "Cl -0.479 1.543 -2.324", "O -1.959 0.171 0.807", "O 0.279 -1.986 -1.295", "O -1.509 -2.545 0.824", "H -1.217 0.463 0.231", "H -1.811 0.626 1.651", "H -0.316 -2.276 -0.568", "H 0.291 -1.012 -1.201", "H -1.699 -1.580 0.922", "H -1.030 -2.788 1.631"], "saddle 1": ["F 1.623 -2.841 -0.019", "Si 1.336 -1.258 -0.357", "F 2.947 -0.777 -0.214", "F 1.452 -1.214 -1.999", "H 0.985 -0.525 0.879", "O -0.452 -1.408 -0.432", "Cl -1.259 -2.329 -1.639", "O 0.963 1.437 -1.072", "O -0.744 2.392 0.903", "O -2.213 0.083 1.019", "H 0.419 1.379 -1.871", "H 0.357 1.803 -0.386", "H -1.298 1.583 1.038", "H -0.241 2.491 1.725", "H -2.290 -0.316 1.899", "H -1.585 -0.500 0.527"], "intermediate 2": ["F -2.138 1.312 -1.901", "Si -1.152 1.228 -0.531", "F -2.317 1.967 0.461", "F -1.701 -0.296 -0.080", "H -0.418 2.498 -0.768", "O 0.140 0.244 -1.427", "Cl 1.362 1.095 -2.236", "O -0.007 1.078 1.137", "O 0.621 -1.369 1.922", "O 1.077 -2.157 -0.631", "H 0.819 1.582 1.065", "H 0.247 0.155 1.449", "H 0.835 -1.781 1.045", "H 0.706 -1.304 -0.978", "H 1.445 -1.406 2.432", "H 0.481 -2.846 -0.961"], "saddle 2": ["F 1.779 -2.075 1.686", "Si 0.719 -0.911 1.061", "F 1.536 -0.826 -0.379", "F 1.539 0.313 1.857", "H -0.370 -1.152 2.177", "O -0.565 -2.017 0.708", "Cl -0.668 -2.976 -1.028", "O -0.404 0.546 0.426", "O 0.869 2.713 -0.516", "O -2.216 -0.215 -1.397", "H -2.085 0.211 -2.259", "H -1.084 0.298 -0.262", "H 0.997 3.384 0.173", "H 1.767 2.492 -0.811", "H -1.897 -1.132 -1.520", "H 0.083 1.347 0.085"], "the products' complex": ["F -1.563 -2.573 -0.952", "Si -0.740 -1.811 0.239", "F 0.708 -2.442 -0.332", "F -2.158 -1.034 0.735", "H -1.232 -2.405 2.339", "O -0.530 -2.572 1.694", "Cl 1.491 3.457 -0.742", "O -0.104 -0.249 -0.100", "O -1.100 2.050 0.171", "O 2.174 0.453 -0.911", "H 0.854 -0.058 -0.457", "H -0.599 0.651 0.060", "H -1.284 2.289 1.094", "H 2.044 1.439 -0.913", "H -0.307 2.593 -0.089", "H 2.346 0.212 -1.836"], "saddle 3": ["F 1.210 0.099 1.827", "Si 1.803 0.713 0.437", "F 3.351 1.149 0.664", "F 1.168 2.203 0.627", "H 2.178 -0.716 -0.145", "O 1.193 0.317 -1.068", "Cl 0.038 1.556 -2.136", "O -1.502 -1.121 1.299", "O -0.507 -1.993 -1.141", "O -2.288 1.360 0.276", "H -1.177 -1.510 0.452", "H -0.691 -0.912 1.791", "H 0.087 -1.226 -1.262", "H -1.178 -1.901 -1.836", "H -1.652 1.492 -0.448", "H -2.032 0.490 0.663"], "intermediate 3": ["F 0.107 -0.245 -1.845", "Si -1.419 -0.219 -0.988", "F -1.702 1.274 -1.628", "F -2.933 -0.178 -0.201", "H -1.822 -1.419 -1.745", "O -1.655 -0.483 2.841", "Cl -1.858 -2.163 3.040", "O 2.406 1.140 -1.563", "O 2.057 -0.237 0.800", "O -0.642 -0.252 0.490", "H -1.278 -0.392 1.897", "H 2.243 2.093 -1.505", "H 2.277 0.262 1.601", "H 2.340 0.336 0.048", "H 0.349 -0.260 0.534", "H 1.532 0.744 -1.776"], "saddle 4": ["F 2.779 -0.523 0.039", "Si 1.173 -1.179 0.014", "F 1.631 -2.355 -1.147", "F -0.467 -1.710 -0.034", "H 1.476 -2.062 1.183", "O 0.634 0.233 1.265", "Cl 0.883 -0.048 2.926", "O 0.739 0.015 -1.214", "O -1.578 0.983 -1.463", "O -1.698 1.150 0.938", "H 1.447 0.655 -1.373", "H -0.630 0.558 -1.452", "H -1.745 1.111 -0.236", "H -0.740 0.785 1.131", "H -2.187 0.309 -1.807", "H -1.717 2.078 1.228"], "held point 2": ["F 1.876 -0.924 -0.656", "Si 0.864 -0.791 -1.876", "F 0.836 -2.220 -2.585", "F 1.569 0.191 -2.919", "H -0.464 -0.327 -1.548", "O -1.160 -0.998 1.503", "Cl -0.893 -2.410 0.593", "O 0.495 2.015 -0.049", "O -2.118 0.958 0.025", "O 1.086 0.254 2.082", "H 0.261 -0.285 1.865", "H -0.453 1.762 -0.098", "H -1.796 0.178 0.580", "H -2.751 1.426 0.588", "H 1.826 -0.299 1.792", "H 0.821 1.470 0.702"], "saddle 5": ["F -1.525 0.973 -2.276", "Si -0.852 1.979 -1.074", "F 0.093 2.715 -2.199", "F -0.129 2.904 0.161", "H -2.178 2.540 -0.761", "O 1.179 -2.298 1.235", "Cl 0.234 -3.072 2.424", "O -0.197 0.588 -0.335", "O -0.321 -1.911 -0.886", "O 1.192 0.196 1.604", "H 0.441 0.509 0.601", "H -0.323 -0.359 -0.695", "H 0.170 -2.187 -1.675", "H 0.267 -2.152 -0.099", "H 0.745 0.427 2.434", "H 1.203 -0.851 1.541"], "held point 3": ["F 0.667 -1.441 -0.919", "Si 0.013 -1.011 -2.300", "F 0.221 -2.242 -3.292", "F 0.895 0.180 -2.880", "H -1.390 -0.664 -2.197", "O -1.513 -0.030 1.521", "Cl -2.381 -1.337 0.857", "O -0.718 1.625 -0.337", "O 1.909 1.289 0.577", "O 0.903 -0.768 2.225", "H 0.967 -0.615 3.179", "H -1.158 2.472 -0.174", "H 1.685 0.564 1.202", "H 1.033 1.517 0.192", "H -0.049 -0.531 1.983", "H -1.085 0.993 0.363"]}, "run_times": ["search by a learned potential (OrbMol-v2) plus a model of solvation, 3 runs (11 to 16 atoms): 90 to 1,078 s each on 16 vCPUs (AMD EPYC).", "convergence of saddles, with the descents to their ends, by B3LYP-D4 in C-PCM water, in PySCF, 9 runs (16 atoms): 174 to 601 s each on 8 vCPUs (AMD EPYC, Intel Xeon).", "relaxation of the lowest candidates by B3LYP-D4 in C-PCM water, in PySCF, 5 runs (16 atoms): 192 to 309 s each on 8 vCPUs (AMD EPYC).", "vibrations by B3LYP-D4 in C-PCM water, in PySCF, 13 runs (16 atoms): 149 to 372 s each on 16 vCPUs (AMD EPYC, Intel Xeon).", "def2-TZVPD single points in PySCF, in four functionals in SMD water, and in ωB97M-V also in C-PCM and a vacuum, 19 runs (2 to 16 atoms): 9 to 547 s each on 4 vCPUs (AMD EPYC, Intel Xeon).", "search by a learned potential (OrbMol-v2) plus a model of solvation, 4 runs (2 to 6 atoms): 9 to 93 s each on 4 vCPUs (AMD EPYC).", "relaxation of the lowest candidates by B3LYP-D4 in C-PCM water, in PySCF, 5 runs (2 to 11 atoms): 16 to 142 s each on 4 vCPUs (AMD EPYC, Intel Xeon).", "vibrations by B3LYP-D4 in C-PCM water, in PySCF, 5 runs (2 to 11 atoms): 7 to 135 s each on 4 vCPUs (AMD EPYC)."]}